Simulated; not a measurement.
{"reaction": "[MoO₃(OH)]⁻ + C₂H₅NO₂ ⇌ [MoO₃(C₂H₄NO₂)(H₂O)]⁻", "what": "Exchange of hydroxide, oxide or water for C₂H₅NO₂, to give Mo(VI) with 1 × glycinate, at a net charge of −1", "ligand": {"name": "glycinate", "as_a_neutral_molecule": "C₂H₅NO₂", "SMILES_without_its_movable_protons,_and_with_its_donors_numbered": "[NH2:1]CC([O-:2])=[O:3]"}, "about": "An equilibrium in water at 25 °C and infinite dilution, of the sort that decides what wet etches, cleans and polishes dissolve and keep in solution. A complex here has one central atom, and is given in its lowest form found, with whatever number of bound waters that has. Ions and ligands are crossed to fill series, so many of these species would really precipitate, polymerise or react further, or form too slowly to be seen, and none of that is considered.", "series": ["Exchange of hydroxide, oxide or water for C₂H₅NO₂, to give M(VI) with 1 × glycinate, at a net charge of −1", "Exchange of hydroxide, oxide or water for L, with a charge of 0, to give Mo(VI) with 1 × L, at a net charge of −1", "Exchange of hydroxide, oxide or water for C₂H₅NO₂, to give Mo(VI) with n × glycinate, at a net charge of −1", "Exchange of hydroxide, oxide or water for C₂H₅NO₂, to give Mo(VI) with 1 × glycinate, at a net charge of q"], "method": {"solvent": "There are two models of the water, both inside a continuum. The fuller one gives each solute 12 explicit outer waters, beyond any that are bound to its centre. The other has no outer waters. The continuum has no hydrogen bonds, and hydrates small or highly charged ions too weakly, so without outer waters a reaction that neutralises charge is often too favourable by many powers of ten.", "structures": "The learned potential OrbMol-v2, with a cheap continuum and corrections from DFT, searched the number of bound waters, the donors, the protons' places, the shape and the conformation. The lowest forms were then relaxed in B3LYP-D4 by PySCF, in C-PCM water with SMD's radii, with def2-SVP on H to F, def2-TZVP on heavier atoms (less the main groups' f functions), and diffuse functions on N, chalcogens and halogens. They were ranked by their free energy in ωB97M-V, the main method, less 8 kJ/mol for each bound water, which is our estimate of its gain from outer waters. The lowest was given outer waters, as were any close second and any likely form with one or two more bound waters, which may last only among outer ones. The lowest of those was then taken, by that method and the potential's vibrations, or by DFT's own where those were in doubt. It's used in every method. The model with no outer waters uses the form from which that cluster was begun, which needn't be its own lowest. Except under its clusters, a species is described below as it is with no outer waters.", "outer_waters": "The learned potential searched about 250 arrangements of the outer waters on that form, and B3LYP-D4 relaxed the whole of the likeliest cluster in which the solute keeps its protons and ligands. Its vibrations are from one-sided differences of DFT's forces, less the potential's estimate of their anharmonic error. A solute X has the chemical potential of X(H₂O)₁₂, less that of (H₂O)₁₂ at a twelfth of the liquid's concentration. One minimum so stands for the liquid's many arrangements. Bound waters may come off as it relaxes, which leaves more than 12 outer ones, and those further ones are subtracted at water's own chemical potential. The solute's conformation isn't searched again among the waters, so it may keep an inner hydrogen bond that they would really open. A free ligand, or an ion with only water's ligands, usually has the mean of two or three independent searches. Any CCSD(T) value with outer waters is ωB97M-V's, plus what CCSD(T) changes in the reaction without them, in which each proton is for this counted as H₃O⁺ less H₂O. There is none if a species has another form among the waters.", "free_energies": "All methods share the terms for nuclear motion: a rigid rotor with B3LYP-D4's unscaled harmonic vibrations, from differences of its forces, with Grimme's free-rotor entropy for modes under about 100 cm⁻¹. Small imaginary wavenumbers, which waters' nearly free turns often give, count as real. The terms include the spin's multiplicity and the symmetry number, which for a complex and its clusters is that of its donors on the nearest ideal polyhedron, halved if it's chiral and its ligand isn't. A linear complex has the whole molecule's, if that is larger. Other forms, conformers and orbital degeneracy aren't counted. Solutes are at 1 mol/L, and water is the pure liquid.", "stand_ins": "So it searched again, with a closed-shell element standing in for the centre, for the forms and outer waters of [MoO₃(OH)]⁻, and for the forms and outer waters of [MoO₃(C₂H₄NO₂)(H₂O)]⁻. DFT relaxed both results with the real element, and the second was taken if it was clearly lower or a new form.", "energies": "Final energies are single points by PySCF, in the def2-TZVPD basis with density fitting, in SMD's continuum of water at 25 °C, with SMD18's radii for Br and I and at least 2 Å for each metal. Elements past Kr have def2's scalar-relativistic core potentials, and there is no other relativity, no spin–orbit coupling and no counterpoise correction. The second continuum is C-PCM, with 1.2 times the van der Waals radii (1.32 Å for H, and at least 2.4 Å for metals) and no surface tensions. The values in a vacuum are on the same structures. There most ions with two or more negative charges don't bind their last electrons, which only the basis holds in. CCSD(T) is a composite estimate of its basis limit in a vacuum, with ωB97M-V's solvation energy added: Hartree–Fock in quadruple zeta, MP2's correlation extrapolated from triple and quadruple zeta (both by PySCF), and Psi4's DLPNO-CCSD(T) less its local MP2 in triple zeta, with its normal cut-offs, but for a tight one on pairs and looser ones on triples. The bases are jun-cc-pV(n+d)Z for H, B to F and Al to Cl, cc-pwCVnZ for the d block, and aug-cc-pwCVnZ less its highest diffuse shell for the heavier p block, with core potentials from Cu on. The d block's outer cores and the heavier p block's d shells are correlated, and other cores are frozen. On 14 small reactions of ours, the local approximation was 0.014 eV (0.6% of their mean size) from canonical CCSD(T) on average, and at most 0.04 eV (3%), and bound every complex a little too weakly. The local approximation can err more for a metal's oxo ions than for other species. On seven such reactions it was within 0.04 eV of canonical CCSD(T) for four, and off by 1.0, 2.2 and 2.3 powers of ten for the rest, the last being for HMnO₄'s pKa with no outer waters, which it puts at −2.0 against the canonical −4.3 (about 50% off).", "water": "With outer waters, a water molecule's chemical potential is the step from (H₂O)₁₂ to (H₂O)₁₃, by the means of about 16 searches of each. Without them, it's that of one molecule in the continuum, at 55.34 mol/L.", "properties": "Charges, spins and Wiberg's bond orders are of ωB97M-V's orbitals in SMD, in intrinsic atomic orbitals that are built on the free atoms' Hartree–Fock orbitals. The frontier levels are that calculation's too, where the lowest empty one is often a diffuse state, and the dipole is about the centre of mass.", "tests": "Of 464 species that were searched again with twice the starts, 13 came out over 14 kJ/mol lower with outer waters, which is 2.5 powers of ten in a constant, and 13 as much higher. The largest fall was 25 kJ/mol. Of 925 searches of outer waters on ions that had several, 1 ended over 25 kJ/mol above their middle one, or the lower of two. Such a stray is left out, but wouldn't be noticed in a complex with a ligand, which nearly always has only one. In 189 reactions with no outer waters, ωB97M-V/def2-QZVPPD was 2.9 kJ/mol from the main method on average (4.2% of their free energies' mean size). In 189 reactions with no outer waters, ωB97M-V by Psi4 was 0.9 kJ/mol from the main method on average (1.3% of their free energies' mean size).", "runs": "The runs below include those on rival forms, whose warnings needn't apply to the forms that are used."}, "results": [{"model": "with 12 outer waters", "equation": "[MoO₃(OH)]⁻ + C₂H₅NO₂ ⇌ [MoO₃(C₂H₄NO₂)(H₂O)]⁻", "known_error": "We found too few measured constants of this sort to check it. As a rough guide, this is the check of our binding constants. Against 553 binding constants that were measured, or follow from measured constants, ωB97M-V's values with 12 outer waters were 2.5 powers of ten off on average (50% of their mean size), with a mean error of +1.8.", "scatter": "Independent searches of one solute's outer waters scatter by about 6 kJ/mol, which here is a standard deviation of about 1.3 in the value.", "log₁₀ K of exchange": {"ωB97M-V": 1.1, "PBE0-D3(BJ)": -2.6, "r²SCAN-D4": -0.8}}, {"model": "with no outer waters", "equation": "[MoO₃(OH)]⁻ + C₂H₅NO₂ ⇌ [MoO₃(C₂H₄NO₂)(H₂O)]⁻", "known_error": "We found too few measured constants of this sort to check it. As a rough guide, this is the check of our binding constants. Against 553 binding constants that were measured, or follow from measured constants, ωB97M-V's values with no outer waters were 9.3 powers of ten off on average (185% of their mean size), with a mean error of +9.3.", "log₁₀ K of exchange": {"ωB97M-V": -1.5, "PBE0-D3(BJ)": -2.6, "r²SCAN-D4": -1.6, "LC-ωPBE-D3(BJ)": -1.8}, "in_another_continuum": {"ωB97M-V in C-PCM": 0.7}}], "free_energy's_parts_kJ_per_mol": {"ωB97M-V energy in a vacuum": -141.2, "ωB97M-V SMD solvation": 101.9, "B3LYP-D4 nuclear motion, with spin and symmetry": 47.9, "total with no outer waters": 8.7, "ωB97M-V change to the model with outer waters": -15.1, "total with 12 outer waters": -6.4}, "species": [{"species": "[MoO₃(OH)]⁻", "spin": "singlet", "coordination_number": 4, "shape": "tetrahedral", "bonds_to_the_centre": [{"donor": "O", "B3LYP-D4_lengths_Å": [1.736, 1.738, 1.738], "ωB97M-V_bond_orders": [1.5, 1.48, 1.48]}, {"donor": "OH", "B3LYP-D4_lengths_Å": [1.916], "ωB97M-V_bond_orders": [0.71]}], "ωB97M-V_charges_e": {"Mo": 1.88, "O, on average": -0.81, "OH": -0.45}, "most_positive_proton": {"on": "O", "ωB97M-V_charge_e": 0.415, "B3LYP-D4_bond_length_Å": 0.972}, "ωB97M-V_levels_eV": {"highest filled": -10.364, "lowest empty": 0.836}, "ωB97M-V_dipole_D": 4.85, "ωB97M-V_SMD_solvation_energy_kJ_per_mol": -283.3, "CCSD_T1_diagnostic": 0.0261, "B3LYP-D4_zero_point_energy_kJ_per_mol": 55.8, "symmetry_number": 3, "searched": {"relaxations by the learned potential": 528, "constitutions ranked by DFT": 25, "forms that DFT began to relax": 13}, "its_clusters_with_outer_waters": [{"hydrogen_bonds_given_to_the_outer_waters": 1, "hydrogen_bonds_taken_from_them": 7, "ωB97M-V_charge_on_them_e": -0.24, "B3LYP-D4_bonds_to_the_centre_Å": {"O": [1.742, 1.743, 1.754], "OH": [1.863]}, "ωB97M-V_chemical_potential_less_that_with_no_outer_waters_kJ_per_mol": 3.2}, {"hydrogen_bonds_given_to_the_outer_waters": 1, "hydrogen_bonds_taken_from_them": 6, "ωB97M-V_charge_on_them_e": -0.2, "B3LYP-D4_bonds_to_the_centre_Å": {"O": [1.74, 1.747, 1.747], "OH": [1.873]}, "ωB97M-V_chemical_potential_less_that_with_no_outer_waters_kJ_per_mol": 5.3}, {"hydrogen_bonds_given_to_the_outer_waters": 1, "hydrogen_bonds_taken_from_them": 6, "ωB97M-V_charge_on_them_e": -0.19, "B3LYP-D4_bonds_to_the_centre_Å": {"O": [1.739, 1.747, 1.748], "OH": [1.872]}, "ωB97M-V_chemical_potential_less_that_with_no_outer_waters_kJ_per_mol": 5.3}]}, {"species": "C₂H₅NO₂", "spin": "singlet", "the_ligands'_movable_protons_are_on": {"amine N": 1}, "most_positive_proton": {"on": "N", "ωB97M-V_charge_e": 0.39, "B3LYP-D4_bond_length_Å": 1.029}, "ωB97M-V_most_negative_donor's_charge_e": -0.76, "ωB97M-V_levels_eV": {"highest filled": -9.966, "lowest empty": 1.012}, "ωB97M-V_dipole_D": 15.44, "ωB97M-V_SMD_solvation_energy_kJ_per_mol": -195.6, "CCSD_T1_diagnostic": 0.016, "B3LYP-D4_zero_point_energy_kJ_per_mol": 213.5, "symmetry_number": 1, "searched": {"relaxations by the learned potential": 264, "constitutions ranked by DFT": 4, "forms that DFT began to relax": 11}, "its_clusters_with_outer_waters": [{"hydrogen_bonds_given_to_the_outer_waters": 3, "hydrogen_bonds_taken_from_them": 3, "ωB97M-V_charge_on_them_e": -0.06, "ωB97M-V_chemical_potential_less_that_with_no_outer_waters_kJ_per_mol": -8.4}, {"hydrogen_bonds_given_to_the_outer_waters": 2, "hydrogen_bonds_taken_from_them": 3, "ωB97M-V_charge_on_them_e": -0.11, "ωB97M-V_chemical_potential_less_that_with_no_outer_waters_kJ_per_mol": -5.4}, {"hydrogen_bonds_given_to_the_outer_waters": 3, "hydrogen_bonds_taken_from_them": 5, "ωB97M-V_charge_on_them_e": -0.12, "ωB97M-V_chemical_potential_less_that_with_no_outer_waters_kJ_per_mol": -6.4}]}, {"species": "[MoO₃(C₂H₄NO₂)(H₂O)]⁻", "spin": "singlet", "coordination_number": 6, "shape": "distorted octahedral", "opposite_each_other": ["H₂O and O", "O and amine N of C₂H₄NO₂"], "bonds_to_the_centre": [{"donor": "carboxyl O of C₂H₄NO₂", "B3LYP-D4_lengths_Å": [2.169], "ωB97M-V_bond_orders": [0.32]}, {"donor": "amine N of C₂H₄NO₂", "B3LYP-D4_lengths_Å": [2.34], "ωB97M-V_bond_orders": [0.26]}, {"donor": "O", "B3LYP-D4_lengths_Å": [1.734, 1.744, 1.747], "ωB97M-V_bond_orders": [1.55, 1.49, 1.48]}, {"donor": "H₂O", "B3LYP-D4_lengths_Å": [2.456], "ωB97M-V_bond_orders": [0.14]}], "ωB97M-V_charges_e": {"Mo": 1.78, "C₂H₄NO₂": -0.54, "O, on average": -0.78, "H₂O": 0.1}, "most_positive_proton": {"on": "O", "ωB97M-V_charge_e": 0.425, "B3LYP-D4_bond_length_Å": 0.97}, "ωB97M-V_levels_eV": {"highest filled": -9.914, "lowest empty": 0.786}, "ωB97M-V_dipole_D": 14.02, "ωB97M-V_SMD_solvation_energy_kJ_per_mol": -377.0, "CCSD_T1_diagnostic": 0.0229, "B3LYP-D4_zero_point_energy_kJ_per_mol": 274.0, "symmetry_number": 0.5, "searched": {"relaxations by the learned potential": 1232, "constitutions ranked by DFT": 147, "forms that DFT began to relax": 39}, "other_forms": [{"form": "[MoO₃(C₂H₄NO₂)]⁻", "spin": "singlet", "shape": "trigonal bipyramidal", "donors": {"amine N of C₂H₄NO₂": 1, "carboxyl O of C₂H₄NO₂": 1, "O": 3}, "free_energy_above_it_with_no_outer_waters_kJ_per_mol": {"ωB97M-V": -6.3, "PBE0-D3(BJ)": -11.7, "r²SCAN-D4": -4.8, "LC-ωPBE-D3(BJ)": -9.2}}, {"form": "[MoO₂(C₂H₄NO₂)(OH)₂]⁻", "spin": "singlet", "shape": "octahedral", "donors": {"amine N of C₂H₄NO₂": 1, "carboxyl O of C₂H₄NO₂": 1, "OH": 2, "O": 2}, "free_energy_above_it_with_no_outer_waters_kJ_per_mol": {"ωB97M-V": 5.8, "PBE0-D3(BJ)": 8.0, "r²SCAN-D4": 6.4, "LC-ωPBE-D3(BJ)": 4.7}}], "B3LYP-D4_harmonic_wavenumbers_cm⁻¹": "71 85 117 146 155 174 185 220 251 255 262 329 339 360 425 469 520 567 588 625 723 828 840 919 935 950 1084 1091 1164 1318 1348 1384 1428 1568 1590 1653 3072 3132 3494 3562 3755 3835", "B3LYP-D4_atoms_Å": "Mo 0.000 0.000 0.000; N 2.216 0.730 -0.189; C 3.050 0.312 0.944; C 2.188 0.082 2.178; O 2.709 -0.029 3.295; O 0.920 -0.015 1.964; H 2.204 1.749 -0.270; H 2.594 0.377 -1.071; H 3.842 1.038 1.177; H 3.533 -0.648 0.709; O 0.479 -1.614 -0.416; O -0.280 0.804 -1.522; O -1.559 -0.135 0.778; O -0.080 2.312 0.825; H 0.421 2.471 1.641; H 0.226 2.987 0.198", "forms_compared_with_outer_waters": {"about": "Each is from its own search, and as DFT left it. Their free energies are by ωB97M-V and the learned potential's vibrations, and are unsure by about 10 kJ/mol. ", "forms": [{"form": "[MoO₃(C₂H₄NO₂)(H₂O)]⁻", "spin": "singlet", "shape": "octahedral", "donors": {"amine N of C₂H₄NO₂": 1, "carboxyl O of C₂H₄NO₂": 1, "O": 3, "H₂O": 1}, "free_energy_kJ_per_mol": 0}, {"form": "[MoO₃(C₂H₄NO₂)]⁻", "spin": "singlet", "shape": "trigonal bipyramidal", "donors": {"amine N of C₂H₄NO₂": 1, "carboxyl O of C₂H₄NO₂": 1, "O": 3}, "free_energy_kJ_per_mol": 21}]}, "its_clusters_with_outer_waters": [{"hydrogen_bonds_given_to_the_outer_waters": 3, "hydrogen_bonds_taken_from_them": 8, "ωB97M-V_charge_on_them_e": -0.26, "B3LYP-D4_bonds_to_the_centre_Å": {"carboxyl O of C₂H₄NO₂": [2.204], "amine N of C₂H₄NO₂": [2.322], "O": [1.742, 1.746, 1.749], "H₂O": [2.318]}, "ωB97M-V_chemical_potential_less_that_with_no_outer_waters_kJ_per_mol": -17.2}], "the_first_cluster's_B3LYP-D4_atoms_Å": "Mo 0.000 0.000 0.000; N 2.123 0.829 0.444; C 2.844 0.044 1.449; C 1.862 -0.666 2.356; O 2.273 -1.237 3.397; O 0.644 -0.674 1.997; H 2.037 1.799 0.749; H 2.657 0.863 -0.430; H 3.527 0.657 2.055; H 3.445 -0.732 0.955; O 0.753 -1.402 -0.726; O -0.150 1.136 -1.311; O -1.612 -0.503 0.442; O -0.415 1.860 1.319; H -0.497 1.713 2.302; H 0.160 2.651 1.156; O 4.233 -3.145 0.296; H 4.493 -2.832 1.191; H 3.293 -3.432 0.406; O 3.915 1.154 -2.149; H 3.781 0.177 -2.033; H 4.744 1.354 -1.690; O -3.262 0.369 2.487; H -3.437 1.241 2.074; H -2.704 -0.068 1.802; O 1.549 -3.770 0.510; H 1.326 -3.760 1.468; H 1.185 -2.936 0.139; O -1.055 1.398 3.871; H -1.876 0.966 3.540; H -0.570 0.698 4.368; O 0.297 -0.592 5.295; H 1.022 -0.899 4.708; H 0.743 -0.242 6.081; O 4.776 -2.383 2.974; H 3.936 -1.925 3.209; H 5.463 -1.707 3.079; O 1.148 3.935 0.535; H 1.928 4.227 1.030; H 1.477 3.693 -0.368; O 1.752 3.004 -1.999; H 1.027 2.349 -1.870; H 2.554 2.442 -2.064; O -3.055 2.743 0.923; H -3.119 3.617 1.337; H -2.103 2.504 0.989; O 3.328 -1.482 -1.782; H 2.391 -1.446 -1.483; H 3.780 -1.974 -1.059; O 1.058 -3.758 3.278; H 1.625 -4.413 3.711; H 1.478 -2.892 3.473"}], "run_times": ["a search by a learned potential (OrbMol-v2, with a cheap continuum), with single points by B3LYP-D4 in C-PCM water in PySCF, 6 runs (3 to 22 atoms): 18 to 329 s each on 8 vCPUs (AMD EPYC, Intel Xeon).", "relaxation of the likeliest forms by B3LYP-D4 in C-PCM water, in PySCF, 7 runs (3 to 10 atoms): 17 to 198 s each on 4 vCPUs (AMD EPYC).", "a search by a learned potential (OrbMol-v2, with a cheap continuum), with single points and forces by B3LYP-D4 in C-PCM water in PySCF, 3 runs (15 to 22 atoms): 166 to 601 s each on 8 vCPUs (AMD EPYC).", "a search by a learned potential (OrbMol-v2, with a cheap continuum and a closed-shell stand-in for the centre), with single points by B3LYP-D4 in C-PCM water in PySCF, 2 runs (15 to 22 atoms): 79 to 455 s each on 8 vCPUs (AMD EPYC).", "a search by a learned potential (OrbMol-v2, with a cheap continuum and a closed-shell stand-in for the centre), with single points and forces by B3LYP-D4 in C-PCM water in PySCF, 3 runs (15 to 22 atoms): 181 to 759 s each on 8 vCPUs (AMD EPYC).", "vibrations by B3LYP-D4 in C-PCM water, in PySCF, 3 runs (3 to 10 atoms): 5 to 87 s each on 4 vCPUs (AMD EPYC).", "def2-TZVPD single points in PySCF, in four functionals in SMD water, and in ωB97M-V also in C-PCM and a vacuum, 9 runs (3 to 16 atoms): 11 to 630 s each on 4 vCPUs (AMD EPYC, Intel Xeon).", "a search for forms with more bound waters by a learned potential (OrbMol-v2, with a cheap continuum), with single points by B3LYP-D4 in C-PCM water in PySCF, 2 runs (12 to 19 atoms): 39 to 43 s each on 8 vCPUs (AMD EPYC, Intel Xeon).", "a search of outer waters by a learned potential (OrbMol-v2, with a cheap continuum), 8 runs (42 to 52 atoms): 553 to 1,175 s each on 32 vCPUs (AMD EPYC, Intel Xeon).", "relaxation with outer waters by B3LYP-D4 in C-PCM water, in PySCF, 13 runs (42 to 52 atoms): 357 to 1,069 s each on 16 vCPUs (AMD EPYC, Intel Xeon).", "a search of outer waters by a learned potential (OrbMol-v2, with a cheap continuum), with a closed-shell stand-in for the centre, 5 runs (42 to 52 atoms): 408 to 1,234 s each on 32 vCPUs (AMD EPYC, Intel Xeon).", "vibrations with outer waters by B3LYP-D4 in C-PCM water, in PySCF, 8 runs (42 to 52 atoms): 1,447 to 2,431 s each on 32 vCPUs (AMD EPYC, Intel Xeon).", "def2-TZVPD single points in PySCF, in three functionals in SMD water, 7 runs (42 to 49 atoms): 569 to 1,170 s each on 16 vCPUs (AMD EPYC).", "relaxation of the likeliest forms by B3LYP-D4 in C-PCM water, in PySCF, 7 runs (16 to 19 atoms): 70 to 403 s each on 8 vCPUs (AMD EPYC, Intel Xeon).", "vibrations by B3LYP-D4 in C-PCM water, in PySCF, 3 runs (13 to 16 atoms): 181 to 422 s each on 16 vCPUs (AMD EPYC, Intel Xeon).", "def2-TZVPD single points in PySCF, in three functionals in SMD water (52 atoms): 717 s on 32 vCPUs (AMD EPYC)."]}